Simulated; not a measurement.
{"formula": "ZrO2", "space_group": "Pca2_1", "property": "point defect", "of": {"defect": "interstitial Ru"}, "method": {"name": "HSE06 supercell at one k-point, with the atoms relaxed from where r²SCAN left them after a search in PBEsol, and corrected for its size, with r²SCAN's changes of energy in a larger supercell of 192 atoms", "program": "VASP 6.6.1, with our DFT code for the band gap and the permittivities, and pydefect 0.10.1 for the correction", "known_error": "Twelve levels of V to Ni in five semiconductors, none an oxide or halide, lay 0.2 eV too near the valence band on average and up to 0.75; those tests had no larger supercell, no relaxation in the hybrid and no 4d or 5d guest. This method failed a later check on impurities of many sorts, though it would have passed without the cases in Ge. It missed 11 of 52 measured levels, and we allowed at most a fifth. With each missed one put at a band edge, it was off by 17% of the gap on average, and a guess of mid-gap by 24%. That leaves out 54 more, which it hadn't settled or hadn't been run for. Of the 33 in hosts other than Ge it missed 2, and was off by 9%, against that guess's 24%."}, "notes": ["Charges from +4 to −2 were calculated, in a supercell of 96 atoms whose images lie 10.6 Å apart. There, at one mean-value k-point, away from Γ, VASP relaxed 34 defect structures with PBEsol, and then, with r²SCAN, the best at each charge that the defect held. A relaxation stops, often at its first step in the second functional, once it is predicted to gain under 4 meV more in the first or 8 meV in the second, and that gain is counted. One that runs out of steps may have up to 50 meV left. The size correction (after Kumagai and Oba) uses a static permittivity of 22 to 28 by axis.", "Where Ru has a partly filled d or f shell, its levels are less sure, since its starting structures and spins come from semilocal functionals, and a hybrid too can misplace such a shell.", "No charge more positive than +4 was calculated, though it may reach one, so a level may be missing. Each charge's spin was chosen at a k-point that splits degenerate levels, and in PBEsol unless another came close there, so a higher one may be the true one. Only its likeliest places were calculated, so a lower one may have been missed. Only the nearest neighbours are listed, so longer bonds may be left out.", "The remaining notes are on the crystal's structure and ground state.", "The gap in r²SCAN is typically 20 to 30% too narrow, by our tests."], "caution": "Some of these results are doubtful; see the notes after them.", "values": {"host_band_gap_eV": 5.51, "stable_charges": [4, 3, 2, 0, -2], "further_charges_may_be_stable": true, "transition_levels": [{"charges": "+4/+3", "above_valence_band_eV": 1.0, "below_conduction_band_eV": 4.51}, {"charges": "+3/+2", "above_valence_band_eV": 1.78, "below_conduction_band_eV": 3.73}, {"charges": "+2/0", "above_valence_band_eV": 3.61, "below_conduction_band_eV": 1.9}, {"charges": "0/-2", "above_valence_band_eV": 4.62, "below_conduction_band_eV": 0.89}]}, "structure": {"cell": {"a": 5.287, "b": 5.073, "c": 5.098}, "sites": [["Zr", "4a", 0.0306, 0.2336, 0], ["O", "4a", 0.1342, 0.4323, 0.3582], ["O", "4a", 0.2294, 0.9637, 0.7512]], "relaxed_in": "r²SCAN", "starting_structure": "a calculated one from the Materials Project"}, "ground_state": {"method": "r²SCAN", "program": "our DFT code", "energy_above_hull_meV_per_atom": 17, "magnetic_order": "none"}, "notes_on_the_results": {"notes": ["VASP then relaxed the perfect cell and seven of the defect's structures in HSE06, on the same lattice. The perfect cell's atoms moved by up to 0.02 Å, which gained 0.04 eV, and the defect's structures were given the same moves beforehand. The valence-band top is the perfect cell's highest level, moved by r²SCAN's step from its k-point to the true top. The gap of 5.51 eV is HSE06's by our DFT code on r²SCAN's structure, plus the 0.01 eV by which relaxing widened it at the cell's k-point.", "With r²SCAN, VASP also relaxed the states that are stable or nearly so in a larger supercell, of 192 atoms whose images lie 14.4 Å apart, and corrected them likewise. That changed their energies by +0.50 eV at +4, +0.21 eV at +3, +0.12 eV at +2, −0.02 eV at +1, −0.03 eV at 0, −0.03 eV at −1 and −0.04 eV at −2. HSE06 wasn't run in that cell, and its energies at those charges are given the same changes. A still larger cell might move a level by up to as much again, either way.", "As the Fermi level rises through the gap, the defect's charge goes from +4 to +3, then +2, then 0, then −2. (+4/+3) lies 1.00 eV above the valence-band top and 4.51 eV below the conduction-band bottom. (+3/+2) lies 1.78 eV above the valence-band top and 3.73 eV below the conduction-band bottom. (+2/0) lies 3.61 eV above the valence-band top and 1.90 eV below the conduction-band bottom. It takes more than one electron at once, but there the charge +1 lies 0.10 eV higher, so near that a negative U isn't shown. (0/−2) lies 4.62 eV above the valence-band top and 0.89 eV below the conduction-band bottom. It takes more than one electron at once (negative U), and there the charge −1 lies 0.14 eV higher.", "Counting from the valence-band top, the study from r²SCAN's energies, in HSE06's gap of 5.50 eV on r²SCAN's structure, has (+4/+3) at 1.14 eV; (+3/+2) at 1.88 eV; (+2/0) at 3.41 eV; (0/−2) at 4.44 eV.", "At a charge of +2, it has 6 O at 2.02 to 2.12 Å. At a charge of +3, with one unpaired electron and 77% of the atoms' spin on one Ru, it has 6 O at 1.94 to 2.09 Å. At a charge of 0, it has 5 O at 2.02 to 2.24 Å. At a charge of +4, with two unpaired electrons and 74% of the atoms' spin on one Ru, it has 6 O at 1.90 to 2.01 Å, and one O atom has moved 0.8 Å towards it. At a charge of −2, it has 4 O at 2.00 to 2.22 Å.", "The defect's own relaxation in HSE06 gained 0.05 eV at +4, 0.04 eV at +3, 0.04 eV at +2, 0.05 eV at +1, 0.03 eV at 0, 0.03 eV at −1 and 0.04 eV at −2.", "The following capture's numbers are only for information, and aren't settled, since one of its two states isn't counted as stable. At a charge of 0 the defect can capture a hole from the valence-band top, which frees 3.51 eV. The atoms then move, by 2.7 amu^½ Å in mass-weighted distance, and give 1.00 eV to phonons, so the emission peaks at 2.51 eV. Of that relaxation, 0.30 eV is the correction for the cell's size, mostly for the ions' polarisation beyond it. The motion and its forces are only those within the cell. By the forces that set off that motion, the phonons' mean energy is 58 meV, and so the Huang–Rhys factor is 17. That makes the band 0.57 eV wide at half its height in the cold, and 0.63 eV at 300 K. The two states' parabolas cross 1.6 eV up, which is the classical barrier to capture without light. Any error in HSE06's gap passes into these energies. This capture is at the level (+1/0), 3.51 eV above the valence-band top and 2.00 eV below the conduction-band bottom. That isn't among the levels above, since the state at a charge of +1 misses being stable by 0.10 eV where it comes nearest. In that state, with one unpaired electron and 70% of the atoms' spin on one Ru, it has 5 O at 2.02 to 2.19 Å.", "HSE06 often makes so wide a gap too narrow, by a few tenths of an eV or, in the widest, by over 2 eV, so levels may lie further from one edge or both than is given, and one just inside the true gap may be missed.", "The functionals r²SCAN and HSE06 agree that this defect can turn positive (a donor level) or negative (an acceptor level), and that it is stable at a charge of +4, +3, +2, 0 and −2. A level counts here however deep it is, and needn't dope the crystal. Further charges may be stable in each. Of the levels that can be compared, (+2/0) differs most: r²SCAN and HSE06 put it 62% and 66% of the way up their gaps, and differ by 4% of the gap. These results aren't independent: the hybrid starts from r²SCAN's structures and spins and tries no other charge, and r²SCAN takes HSE06's band edges. The defect wasn't calculated in DD-RSH-CAM.", "Across a series of dopants between the atoms in this crystal, r²SCAN and HSE06 agree on the trend of the levels that both give as values. Among 10 dopants, 40 pairs of those levels have the same charges and lie at least 5% of the gap apart in some functional, and both put 40 of these pairs in the same order. That leaves out any level that one of them doesn't settle, on which they may agree less. On whether a dopant can turn positive, negative, both or neither anywhere in the gap, they agree for 10 of the 10 whose stable charges both give. DD-RSH-CAM has too few of those levels to be compared.", "The remaining notes are on the crystal's structure and ground state.", "The crystal lies 17 meV per atom above another structure of this formula, a measured one (COD 2300296) in space group P2_1/c."]}, "run_times": {"this_property": ["Our DFT code, r²SCAN single point (12 atoms, 72 k-points): 4 s on 4 vCPUs (AMD EPYC).", "Our DFT code, HSE06 single point with band energies (12 atoms, 36 k-points, bands at 8 k-points): 55 s on 16 vCPUs (Intel Xeon).", "Our DFT code, r²SCAN single point with band energies (12 atoms, 128 k-points, bands at 4 k-points): 6 s on 4 vCPUs (AMD EPYC).", "Our DFT code, r²SCAN DFPT Γ-point phonons, permittivity and Born charges with their ground state (12 atoms, 72 k-points, further k-points of its own for the field's response): 13 s on 16 vCPUs (AMD EPYC).", "pydefect, finite-size charge corrections, 48 runs: 1 to 3 s each on 4 vCPUs (AMD EPYC), summing to 1.8 min.", "Its runs, timed or not, include those on the perfect crystal, and the semilocal search for the defect's structures."]}}